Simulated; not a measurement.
{"formula": "Sm5Ga3", "space_group": "I4/mcm", "property": "electric field gradients and quadrupole couplings", "method": {"name": "r²SCAN", "program": "our DFT code", "known_error": "These runs use our DFT code's usual PAW data, as the ground state did."}, "notes": ["The gradients are for atoms at rest. Vzz is the tensor's principal value of largest size. A coupling is the size of eQVzz/h, for the isotope's tabulated quadrupole moment Q (Stone, IAEA, INDC(NDS)-0833, 2021). A site's number counts its element's sites in the structure's order.", "The gradients are those of the magnetic state, whose order, uneven filling of the orbitals or slight distortion can give a site a gradient or an asymmetry that the structure's symmetry forbids. Where it makes a site's atoms differ, the largest is given. An NQR line leaves out the hyperfine field of that order, which would split it.", "In our tests on five metals of lanthanides with 4f in the core, each relaxed in both codes, our DFT code's and VASP's gradients at atoms other than the lanthanide and Pt differed by up to a quarter, and small ones and their asymmetries by more.", "Any hyperfine field from the 4f moments of Sm is left out.", "The remaining notes are on the crystal's structure and ground state.", "Sm is calculated as trivalent, with its 4f electrons held in the core, so their moment and levels are left out. Its PAW file is pslibrary's, regenerated with an added f projector that was set by agreement with VASP."], "caution": "Some of these results are doubtful; see the notes after them.", "structure": {"cell": {"a": 7.767, "c": 14.418}, "sites": [["Sm", "4c", 0, 0, 0], ["Sm", "16l", 0.1732, 0.6732, 0.1479], ["Ga", "4a", 0, 0, 0.25], ["Ga", "8h", 0.3821, 0.8821, 0]], "relaxed_in": "r²SCAN", "starting_structure": "a calculated one from the Materials Project"}, "values": {"sites": {"Sm1": {"Vzz_1e21_V_per_m2": null}, "Sm2": {"Vzz_1e21_V_per_m2": null}, "Ga1": {"Vzz_1e21_V_per_m2": 2.05, "asymmetry": 0.0, "Vzz_axis": "along c (towards a neighbouring Sm)", "isotope": "69Ga", "quadrupole_coupling_size_MHz": 8.46, "highest_NQR_line_MHz": 4.23}, "Ga2": {"Vzz_1e21_V_per_m2": 2.66, "asymmetry": 0.07, "Vzz_axis": "at right angles to c (towards a neighbouring Ga)", "isotope": "69Ga", "quadrupole_coupling_size_MHz": 11.0, "highest_NQR_line_MHz": 5.51}}}, "ground_state": {"method": "r²SCAN", "program": "our DFT code", "energy_above_hull_meV_per_atom": 12, "magnetic_order_without_4f_moments": "ferromagnetic", "kind_of_order_is_decided_in_this_method": false}, "notes_on_the_results": {"notes": ["In 10²¹ V/m², Vzz comes out as +15.5 (asymmetry 0.00) at Sm1 and +6.34 (asymmetry 0.32) at Sm2. That isn't given as a value, since the 4f electrons are frozen as a round shell, which leaves out their own gradient.", "By Löwdin's projections in our DFT code, Ga1's p orbital along the axis of Vzz holds 0.89 electrons, and the two across it 0.91 each on average; Ga2's p orbital along the axis of Vzz holds 0.77 electrons, and the two across it 0.90 each on average. These counts move charge from anions to cations, so they compare only between sites with like neighbours, and to about 0.03 electron. In our tests an imbalance of under 0.2 electron followed the gradient poorly.", "The remaining notes are on the crystal's structure and ground state.", "Another structure of this formula, a measured one (COD 2015028) in space group P4/ncc, lies 10 meV per atom below the crystal.", "The magnetic order is undecided, since the lowest states are too close to rank with confidence. DFT often gives a metal weak moments, outside its 4f shells, that the real one lacks, so this one's may not be real. In the real crystal, ordered 4f spins can induce such weak moments, and set their order."]}, "run_times": {"this_property": ["Our DFT code, r²SCAN single point with electric field gradients (16 atoms, 432 k-points, spin-polarised): 2.9 min on 16 vCPUs (Intel Xeon).", "Our DFT code, r²SCAN single point with electric field gradients on a coarser k-mesh as a check (16 atoms, 200 k-points, spin-polarised): 4.5 min on 4 vCPUs (Intel Xeon).", "Our DFT code, r²SCAN single point, 2 runs (16 atoms, 200 k-points, spin-polarised): 50 to 59 s each on 16 vCPUs (AMD EPYC).", "Together these used 94 vCPU-minutes."]}}